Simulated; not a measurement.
{"material": "amorphous Y₀.₉Zn₀.₁O₁.₄₅ on GaN", "family": "amorphous insulators on GaN and silicon carbide", "design": {"channel": "GaN", "host": "Y", "guest": "Zn", "share": 0.1, "nitrogen": 0}, "what": "one cell of amorphous Y₀.₉Zn₀.₁O₁.₄₅", "formula": "Y36Zn4O58", "method": "Quenched from the melt with the learned potential PET-MAD, which also gave the vibrations, and relaxed with its cell in r²SCAN (our DFT code). The gap with vibrations is from one snapshot, so its difference from the gap at rest is noisy. A gap is at Γ. It passes over one filled level for every 20 anions, and up to as many empty ones that are spread over fewer than ten atoms. The optical permittivity is from r²SCAN in VASP.", "check_against_measurements": {"summary": "Barriers for holes were compared with 18 photoemission values from three groups, mostly of simple oxides on GaN. A change of insulator within one group's values was 0.63 eV off, against 1.03 eV for predicting no change, but among the metal oxides alone it was hardly better than predicting no change. Barriers for electrons failed the same check (1.6 eV off, no better than no change), and oxynitrides, the interface's own dipole and the other properties are unchecked.", "properties": {"barrier for holes": {"bar": "missed, with an error in a change of 0.63 eV, where 0.5 was allowed and predicting no change gives 1.03", "least_change_taken_as_resolved": "0.65 eV"}}, "failed": {"barrier for electrons": "an error in a change of 1.63 eV, against a bar of 0.50 and 1.60 for predicting no change"}}, "known_limit": "Against 12 measured cases on GaN and SiC, ten of this method's conduction edges were within about 0.8 eV, as often high as low. MgO's was about 3 eV too low, and that of an oxide of Al and Ti 1.5 eV too high. So a change in the barrier for electrons between insulators was no better than predicting none.", "caveats": ["By our own rule, a cell is partly crystallised if its cations' strongest Bragg peak is over half a perfect crystal's. Glassy ones have 0.15 to 0.4 of it, and some lie between.", "The hybrid's gaps of these glasses can miss those of real films by about 2 eV either way. Silica's is 9.9 eV against a measured 8.9 (Afanas'ev and Stesmans, 2000), and MgO's barriers on GaN are 2.3 eV for holes and 0.1 for electrons, against a measured 1.2 and 2.8 (Supardan and colleagues, 2019)."], "quench_ps": 13.8, "partly_crystallised": false, "density_g_cm3": 4.829, "optical_permittivity_zz": 3.717, "gap_ev": {"r2scan": 3.519, "hse06": 4.533, "dielectric_dependent_pbe0": 5.434, "dielectric_dependent_pbe0_with_vibrations": 5.145}, "cations": {"Y": {"anions_around": 6.056, "median_bond_angstrom": 2.279}, "Zn": {"anions_around": 3.75, "median_bond_angstrom": 1.94}}, "largest_force_left_ev_angstrom": 0.062, "structure_from_learned_potential": {"lattice_angstrom": [[11.526, 0.0, 0.0], [0.0, 11.526, 0.0], [0.0, 0.0, 11.526]], "sites_fractional": [["O", 0.4556, 0.0067, 0.8589], ["Y", 0.0408, 0.0442, 0.1303], ["Y", 0.3603, 0.6543, 0.9426], ["O", 0.442, 0.6582, 0.5522], ["Y", 0.7143, 0.6301, 0.3041], ["Y", 0.0876, 0.7685, 0.8904], ["O", 0.6765, 0.8519, 0.2591], ["O", 0.5872, 0.4721, 0.6348], ["Y", 0.0436, 0.9261, 0.64], ["O", 0.9359, 0.8354, 0.784], ["O", 0.1217, 0.9123, 0.2502], ["O", 0.9004, 0.2918, 0.7817], ["O", 0.7397, 0.9111, 0.0023], ["O", 0.723, 0.4222, 0.9165], ["Y", 0.4164, 0.1224, 0.2398], ["Y", 0.0858, 0.1804, 0.8255], ["O", 0.2944, 0.1378, 0.3791], ["O", 0.9602, 0.0688, 0.7233], ["O", 0.5268, 0.7404, 0.0044], ["Y", 0.5569, 0.6506, 0.7007], ["Zn", 0.1309, 0.4894, 0.9614], ["Y", 0.5877, 0.8686, 0.8804], ["O", 0.2417, 0.813, 0.9911], ["O", 0.8681, 0.006, 0.2174], ["O", 0.6418, 0.932, 0.5145], ["Zn", 0.8405, 0.7074, 0.7604], ["O", 0.3223, 0.3862, 0.637], ["O", 0.6051, 0.1673, 0.2594], ["O", 0.9684, 0.1429, 0.9759], ["Y", 0.792, 0.9535, 0.3978], ["O", 0.6897, 0.7125, 0.8217], ["Y", 0.759, 0.4092, 0.7279], ["O", 0.4132, 0.9179, 0.3139], ["Y", 0.9525, 0.5358, 0.1739], ["O", 0.1268, 0.568, 0.2497], ["O", 0.1785, 0.5969, 0.8362], ["O", 0.7847, 0.1404, 0.4843], ["Y", 0.9235, 0.2175, 0.6066], ["Y", 0.1709, 0.7386, 0.1737], ["O", 0.8033, 0.3344, 0.1744], ["Y", 0.498, 0.8054, 0.1795], ["Y", 0.8972, 0.565, 0.5146], ["Y", 0.7732, 0.324, 0.3633], ["O", 0.5475, 0.5052, 0.1105], ["Y", 0.4686, 0.3767, 0.753], ["Y", 0.5811, 0.1509, 0.8773], ["O", 0.4369, 0.7829, 0.7752], ["Y", 0.2991, 0.2977, 0.019], ["O", 0.5232, 0.6613, 0.3219], ["O", 0.18, 0.8196, 0.7171], ["Y", 0.8641, 0.9951, 0.8774], ["Y", 0.6511, 0.5849, 0.9803], ["O", 0.0236, 0.6862, 0.0596], ["O", 0.6215, 0.4239, 0.3334], ["O", 0.8618, 0.4967, 0.3407], ["O", 0.4126, 0.3054, 0.1733], ["Y", 0.8641, 0.8085, 0.1199], ["Y", 0.6079, 0.3299, 0.142], ["O", 0.8752, 0.5628, 0.7034], ["Y", 0.5132, 0.8133, 0.45], ["O", 0.0012, 0.423, 0.0329], ["O", 0.6264, 0.2554, 0.7258], ["Y", 0.2782, 0.2061, 0.5509], ["O", 0.2141, 0.0454, 0.8399], ["Y", 0.5035, 0.5051, 0.4608], ["O", 0.4323, 0.1202, 0.6262], ["Y", 0.1546, 0.4405, 0.7018], ["Y", 0.2604, 0.7075, 0.5896], ["Zn", 0.18, 0.5418, 0.4008], ["Y", 0.2491, 0.9497, 0.4057], ["Y", 0.6257, 0.0944, 0.6078], ["Y", 0.6857, 0.0367, 0.1449], ["O", 0.9461, 0.9001, 0.4852], ["O", 0.1051, 0.2669, 0.6323], ["O", 0.179, 0.3383, 0.8679], ["O", 0.6985, 0.1789, 0.0179], ["Y", 0.3826, 0.5099, 0.2042], ["O", 0.4864, 0.5453, 0.8428], ["O", 0.9037, 0.7316, 0.293], ["Y", 0.3183, 0.9872, 0.9876], ["O", 0.721, 0.652, 0.492], ["O", 0.3582, 0.8688, 0.5421], ["O", 0.4482, 0.2756, 0.9152], ["O", 0.3478, 0.6888, 0.1507], ["Y", 0.8601, 0.3059, 0.9892], ["O", 0.9937, 0.9119, 0.0093], ["O", 0.241, 0.1206, 0.0978], ["O", 0.8437, 0.3787, 0.5445], ["O", 0.1754, 0.7622, 0.4289], ["Zn", 0.0252, 0.8077, 0.3709], ["O", 0.3336, 0.4795, 0.3879], ["O", 0.7811, 0.6335, 0.1135], ["Y", 0.3373, 0.9615, 0.7076], ["O", 0.4918, 0.9932, 0.0975], ["O", 0.1085, 0.5569, 0.5508], ["O", 0.2854, 0.4883, 0.0377], ["O", 0.6895, 0.0166, 0.7778], ["O", 0.1893, 0.0339, 0.5763]]}, "structure_after_r2scan": {"lattice_angstrom": [[10.99, -0.083, 0.053], [-0.083, 11.705, 0.004], [0.053, 0.004, 11.737]], "sites_fractional": [["O", 0.4491, 0.9999, 0.8617], ["Y", 0.0442, 0.0449, 0.136], ["Y", 0.365, 0.6618, 0.9459], ["O", 0.4518, 0.6415, 0.5624], ["Y", 0.679, 0.5794, 0.2881], ["Y", 0.0915, 0.7694, 0.8776], ["O", 0.6948, 0.8731, 0.2464], ["O", 0.5771, 0.4589, 0.6592], ["Y", 0.0376, 0.9321, 0.6387], ["O", 0.933, 0.8437, 0.7862], ["O", 0.1436, 0.9206, 0.2481], ["O", 0.9292, 0.3134, 0.7804], ["O", 0.7352, 0.9245, 0.006], ["O", 0.7271, 0.42, 0.9234], ["Y", 0.4037, 0.1371, 0.2336], ["Y", 0.0949, 0.1818, 0.8177], ["O", 0.2974, 0.132, 0.3839], ["O", 0.9519, 0.0779, 0.7204], ["O", 0.5356, 0.7411, 0.0139], ["Y", 0.5723, 0.6373, 0.7093], ["Zn", 0.1268, 0.5192, 0.9635], ["Y", 0.589, 0.8642, 0.8828], ["O", 0.2436, 0.8178, 0.9797], ["O", 0.8718, 0.0495, 0.2281], ["O", 0.6531, 0.9297, 0.5183], ["Zn", 0.8431, 0.7153, 0.7544], ["O", 0.3355, 0.3819, 0.623], ["O", 0.6052, 0.1883, 0.2474], ["O", 0.9777, 0.1399, 0.9707], ["Y", 0.7944, 0.9713, 0.3946], ["O", 0.6976, 0.7138, 0.841], ["Y", 0.7537, 0.4017, 0.7343], ["O", 0.4376, 0.9211, 0.3278], ["Y", 0.9559, 0.526, 0.1725], ["O", 0.1397, 0.566, 0.2364], ["O", 0.1791, 0.5916, 0.8156], ["O", 0.7811, 0.1454, 0.4818], ["Y", 0.9225, 0.224, 0.6038], ["Y", 0.1492, 0.7477, 0.1561], ["O", 0.7948, 0.3537, 0.1635], ["Y", 0.4927, 0.8168, 0.1842], ["Y", 0.8756, 0.559, 0.5083], ["Y", 0.7576, 0.311, 0.3517], ["O", 0.5575, 0.5093, 0.1319], ["Y", 0.4489, 0.3735, 0.7826], ["Y", 0.5781, 0.1433, 0.8811], ["O", 0.4435, 0.772, 0.7795], ["Y", 0.2727, 0.3157, 0.0309], ["O", 0.5108, 0.6731, 0.3065], ["O", 0.174, 0.8156, 0.7066], ["Y", 0.8687, 0.9984, 0.885], ["Y", 0.6544, 0.5837, 0.985], ["O", 0.0359, 0.6536, 0.0231], ["O", 0.6052, 0.4174, 0.3655], ["O", 0.8609, 0.4882, 0.3372], ["O", 0.3935, 0.3199, 0.1789], ["Y", 0.8398, 0.8057, 0.1237], ["Y", 0.5896, 0.3288, 0.1092], ["O", 0.8114, 0.5783, 0.6872], ["Y", 0.5369, 0.7893, 0.4545], ["O", 0.0412, 0.396, 0.0424], ["O", 0.625, 0.248, 0.7374], ["Y", 0.2857, 0.1938, 0.5527], ["O", 0.1974, 0.0278, 0.8349], ["Y", 0.4714, 0.4694, 0.4969], ["O", 0.4366, 0.106, 0.6333], ["Y", 0.153, 0.4339, 0.6933], ["Y", 0.2618, 0.6986, 0.5911], ["Zn", 0.1596, 0.5687, 0.3976], ["Y", 0.2668, 0.9392, 0.4106], ["Y", 0.6317, 0.084, 0.6161], ["Y", 0.686, 0.0487, 0.1457], ["O", 0.9513, 0.9068, 0.4769], ["O", 0.1119, 0.26, 0.6232], ["O", 0.2314, 0.324, 0.8395], ["O", 0.7102, 0.1777, 0.0093], ["Y", 0.3664, 0.5299, 0.2152], ["O", 0.4929, 0.5426, 0.8572], ["O", 0.9599, 0.733, 0.2491], ["Y", 0.3079, 0.994, 0.9875], ["O", 0.711, 0.6592, 0.4612], ["O", 0.3712, 0.8528, 0.5475], ["O", 0.4612, 0.2781, 0.9515], ["O", 0.3373, 0.7027, 0.1463], ["Y", 0.8709, 0.3049, 0.9915], ["O", 0.9949, 0.8988, 0.0271], ["O", 0.2339, 0.1312, 0.0974], ["O", 0.8315, 0.3769, 0.5482], ["O", 0.1779, 0.7533, 0.4315], ["Zn", 0.0314, 0.8165, 0.3671], ["O", 0.3165, 0.4975, 0.3945], ["O", 0.7831, 0.6276, 0.1216], ["Y", 0.3378, 0.9469, 0.7081], ["O", 0.4816, 0.0069, 0.1012], ["O", 0.0901, 0.5538, 0.5535], ["O", 0.2916, 0.5013, 0.0308], ["O", 0.6913, 0.011, 0.7832], ["O", 0.1967, 0.0249, 0.5778]]}, "run_times": ["r²SCAN and HSE06 on the channel's crystal in our DFT code (4 atoms): 11 s on 16 vCPUs (Intel Xeon).", "melt, quench and vibrations of the glass with PET-MAD, 6 runs (98 atoms): 1,544 to 2,130 s each on 4 vCPUs (AMD EPYC).", "r²SCAN relaxation of the glass in our DFT code, 6 runs (98 atoms): 142 to 667 s each on 16 vCPUs (Intel Xeon).", "levels of the glass in our DFT code, once with HSE06 and twice with dielectric-dependent PBE0, 6 runs (98 atoms): 354 to 741 s each on 16 vCPUs (Intel Xeon).", "melt and quench of the insulator on the channel with PET-MAD, 10 runs (280 atoms): 936 to 2,673 s each on 16 vCPUs (AMD EPYC, Intel Xeon).", "r²SCAN relaxation of the stack in our DFT code, 10 runs (370 atoms): 285 to 1,100 s each on 16 vCPUs (Intel Xeon)."]}